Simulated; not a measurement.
{"formula": "Ti6NbIr5", "space_group": "Cmmm", "property": "electric field gradients and quadrupole couplings", "method": {"name": "r²SCAN", "program": "dft", "known_error": "These runs use's own PAW data, which differ from the ground state's."}, "notes": ["The gradients are for atoms at rest. Vzz is the tensor's principal value of largest size. A coupling is the size of eQVzz/h, for the isotope's tabulated quadrupole moment Q (Stone, IAEA, INDC(NDS)-0833, 2021). A site's number counts its element's sites in the structure's order.", "Spin–orbit coupling is left out, which can move the gradients at and beside Ir. In our tests it moved some heavy elements' by next to nothing, and Bi's in Bi₂Se₃ by over half."], "caution": "Some of these results are doubtful; see the notes after them.", "values": {"sites": {"Ti1": {"Vzz_1e21_V_per_m2": -0.63, "asymmetry": 0.59, "isotope": "49Ti", "quadrupole_coupling_size_MHz": 3.75, "highest_NQR_line_MHz": 0.774}, "Ti2": {"Vzz_1e21_V_per_m2": -0.87, "asymmetry": 0.2, "isotope": "49Ti", "quadrupole_coupling_size_MHz": 5.21, "highest_NQR_line_MHz": 1.11}, "Nb": {"Vzz_1e21_V_per_m2": 4.0, "asymmetry": 0.27, "isotope": "93Nb", "quadrupole_coupling_size_MHz": 31.0, "highest_NQR_line_MHz": 5.13}, "Ir1": {"Vzz_1e21_V_per_m2": -23.8, "asymmetry": 0.04, "Vzz_axis": "along c", "isotope": "191Ir", "quadrupole_coupling_size_MHz": 470, "highest_NQR_line_MHz": 235}, "Ir2": {"Vzz_1e21_V_per_m2": 22.9, "asymmetry": 0.0, "Vzz_axis": "along c", "isotope": "191Ir", "quadrupole_coupling_size_MHz": 451, "highest_NQR_line_MHz": 226}, "Ir3": {"Vzz_1e21_V_per_m2": 2.06, "asymmetry": 0.14, "Vzz_axis": "along c", "isotope": "191Ir", "quadrupole_coupling_size_MHz": 40.6, "highest_NQR_line_MHz": 20.4}}}, "structure": {"cell": {"a": 4.331, "b": 12.996, "c": 6.433}, "sites": [["Ti", "4k", 0, 0, 0.2478], ["Ti", "8n", 0, 0.3333, 0.2471], ["Nb", "2b", 0.5, 0, 0], ["Ir", "2c", 0.5, 0, 0.5], ["Ir", "4i", 0, 0.1696, 0], ["Ir", "4j", 0, 0.1671, 0.5]], "relaxed_in": "r²SCAN", "starting_structure": "a calculated one from the Alexandria database"}, "ground_state": {"method": "r²SCAN", "program": "dft", "energy_above_hull_meV_per_atom": 10, "magnetic_order": "none"}, "notes_on_the_results": {"notes": ["At Ir3, a coarser mesh of k-points changes the gradient by 23%.", "By Löwdin's projections in the DFT code, Ir1's d orbitals hold 7.96 electrons, and dxy + dx²−y² − (dxz + dyz)/2 − dz² is −0.02, with z along the axis of Vzz; Ir2's d orbitals hold 7.96 electrons, and dxy + dx²−y² − (dxz + dyz)/2 − dz² is −0.06, with z along the axis of Vzz; Ir3's d orbitals hold 8.04 electrons, and dxy + dx²−y² − (dxz + dyz)/2 − dz² is −0.08, with z along the axis of Vzz. These counts move charge from anions to cations, so they compare only between sites with like neighbours, and to about 0.03 electron. A positive imbalance makes Vzz more positive, but uneven p orbitals, which aren't counted, often outweigh it.", "The gradient at Ir1, Ir2 and Ir3 is less sure than the known error says.", "At Ti1, Ti2 and Nb, a coarser mesh of k-points may change the gradient by up to a quarter, or by 0.04 × 10²¹ V/m² where it is small.", "The remaining notes are on the crystal's structure and ground state.", "The crystal lies 10 meV per atom above another structure of this formula, one built by analogy with a form of Ti₆NbRh₅, in space group Immm."]}, "run_times": {"this_property": ["r²SCAN single point with electric field gradients (12 atoms, 1,050 k-points): 1.9 min on 4 vCPUs (Intel Xeon).", "r²SCAN single point with electric field gradients on a coarser k-mesh as a check (12 atoms, 480 k-points): 31 s on 4 vCPUs (Intel Xeon).", "r²SCAN single point (12 atoms, 480 k-points): 67 s on 4 vCPUs (Intel Xeon).", "Together these used 14 vCPU-minutes."]}}